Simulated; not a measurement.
{"material": "amorphous SiO₂/largely crystalline HfO₂ with an oxide layer of 75% Li and 25% Y", "family": "dipole layers between amorphous silica and largely crystalline hafnia", "design": {"dopant": "Y", "codopant": "Li", "share": 75}, "added_cations_1e14_per_cm2": {"Li": 5.44, "Y": 1.81}, "method": "Learned potentials made this structure. NEP89 quenched the two films, and PET-MAD relaxed them, and then, with every mass set to 25 u, melted the middle of the stack at 5000 K, held it at 3200 K for 4.5 ps, cooled it to 1400 K in 9 ps and then to 100 K, and relaxed it. r²SCAN at 500 eV (PAW, Γ point, dipole correction) then relaxed it for up to 12 steps, towards 0.12 eV/Å. Atoms tagged 0 stayed where the potentials put them, and those tagged 2 moved as one body. The undoped stacks' and crystalline oxides' values were calculated beforehand in the DFT code, with the same PAW files. A threshold shift is the vacuum step of a blank, which is the same stack with a layer of HfO₂, less this stack's.", "check_against_measurements": "This method missed its check: for six elements, differences between mean shifts were 0.32 V off, where 0.25 was allowed and predicting no change gives 0.44. That supports a large change's direction, and not its size. The other quantities are unchecked. No measured shift was compared for Li. Measured with Y alone, in other stacks: −0.14 V for 0.1 nm of its oxide, and −0.22 V for 0.7 nm (Zheng et al., IEEE Transactions on Electron Devices, 2022).", "limits": "There is no silicon channel, gate metal or fixed charge, and the layer was put at the interface by hand. The potentials have no explicit long-range electrostatics. PET-MAD's energies favour large dipoles more than r²SCAN's do, so it probably exaggerates differences between layers. The slab's free faces can set its gap. The melt's height is fixed by an assumed volume for each oxide, which the added thickness mostly repeats.", "note": "This is one small glass. Its step scatters from glass to glass by 0.6 to 1.2 V, depending on the layer, so only the mean of many is a prediction. A state's shares are as the DFT code divides it among the atoms, and another division would give other shares.", "zero_of_the_shifts": "The blank only adds HfO₂ to HfO₂, which should shift nothing, yet its vacuum step lies 0.26 ± 0.05 V from that of the stack with no layer, for an unknown cause. So the zero of these shifts is unsure by about that much, and those from the blank were mostly more negative than the measured ones.", "threshold_shift_of_all_cells_V": {"mean": -0.751, "standard_error": 0.082, "cells": 127, "mean_from_the_stack_with_no_layer": -0.49}, "r2SCAN": {"vacuum_step_hafnia_less_silica_eV": -1.693, "slab_gap_eV": 4.227, "highest_filled_state_shares": {"O": 0.94, "Si": 0.04, "Hf": 0.0, "Y": 0.0, "Li": 0.02}, "lowest_empty_state_shares": {"O": 0.39, "Si": 0.0, "Hf": 0.61, "Y": 0.0, "Li": 0.0}, "threshold_shift_V": 0.048, "largest_force_left_eV_per_angstrom": 0.084, "dopants": {"Li": {"effective_coordination_number": 3.2, "oxygen_bond_angstrom": 1.985, "share_of_its_oxygens_on_Si": 0.55, "share_of_its_oxygens_on_Hf": 0.6}, "Y": {"effective_coordination_number": 5.45, "oxygen_bond_angstrom": 2.33, "share_of_its_oxygens_on_Si": 0.78, "share_of_its_oxygens_on_Hf": 0.56}}, "Si_O_Si_bridges": 39, "oxygens_on_one_Si": 18, "O_O_bonds": 0}, "structure_from_the_learned_potentials": {"cell_angstrom": [10.5, 10.5, 28.0], "elements": "O Si Si O O Si Si O O Si O O Si O O O O O Si O O O O O O O O O Si O O Si O O O Si Si O O O Si O O O Si O O Si O O Si Si Si O Si O O O O Si O O Si Si Si O Si Si O O O O O O Hf O Hf Hf O O O O Hf Hf O Hf O O O O O O Hf Hf O O Hf Hf O O Hf O O Hf Hf O O O O Hf Hf O O Hf O O Hf O O O O O Hf O O Hf O Hf O Hf O O O O Hf O O O Hf O O O O Hf Y Li O O Li Y O Li O O Li Li O Li", "tags": "01110100000101101000111101010101000000001111011110100011100101011101100111221122212122111222121122112212222111121121112212121211122222121122112111111111111111", "positions_angstrom": [[0.079, 10.281, 7.758], [8.899, 2.242, 10.959], [5.247, 5.054, 10.725], [0.925, 3.649, 9.887], [1.404, 2.57, 7.554], [6.795, 3.258, 9.171], [5.028, 10.358, 7.122], [2.867, 2.865, 5.444], [10.083, 4.404, 7.778], [9.795, 4.608, 6.166], [2.537, 8.238, 8.526], [8.328, 3.236, 9.775], [1.362, 2.436, 5.933], [6.223, 8.07, 10.012], [4.139, 1.622, 13.13], [9.0, 10.304, 5.599], [6.363, 4.766, 9.558], [5.268, 10.115, 8.701], [1.043, 3.939, 8.354], [8.203, 4.44, 5.815], [8.107, 9.6, 9.445], [8.455, 6.57, 10.602], [1.41, 1.752, 14.108], [0.364, 9.075, 10.068], [4.459, 1.349, 6.819], [10.326, 8.067, 14.977], [0.972, 0.906, 5.542], [5.589, 9.171, 13.945], [0.024, 10.211, 6.121], [1.856, 4.502, 12.056], [4.045, 9.175, 6.589], [2.733, 0.859, 13.55], [6.815, 3.069, 7.598], [0.403, 8.743, 5.599], [2.076, 5.134, 7.959], [9.358, 0.05, 8.81], [3.682, 5.298, 8.181], [0.218, 3.483, 5.406], [10.279, 6.094, 5.716], [7.656, 1.917, 5.479], [7.1, 8.807, 13.765], [1.258, 6.645, 10.304], [7.667, 2.073, 12.018], [1.936, 1.78, 11.585], [0.621, 7.326, 6.339], [5.222, 6.307, 14.36], [4.938, 3.912, 11.853], [6.462, 9.647, 9.768], [6.073, 10.457, 11.123], [2.228, 7.192, 6.129], [8.963, 8.766, 15.386], [4.264, 2.882, 6.29], [7.805, 0.562, 6.344], [8.265, 0.832, 7.889], [1.044, 2.987, 15.076], [5.771, 2.259, 9.856], [3.936, 5.366, 9.794], [6.435, 10.212, 6.34], [4.238, 3.925, 7.547], [1.644, 6.174, 11.814], [4.31, 6.599, 7.428], [3.054, 6.698, 12.423], [3.308, 7.849, 7.138], [1.151, 3.127, 11.412], [1.083, 7.916, 9.231], [9.658, 1.054, 10.117], [7.058, 3.302, 6.027], [7.098, 7.218, 11.087], [0.4, 6.559, 12.783], [5.545, 3.432, 5.411], [0.199, 7.421, 7.924], [10.033, 3.018, 11.865], [9.585, 7.239, 19.015], [0.184, 4.17, 14.38], [4.224, 3.739, 21.068], [0.342, 3.742, 22.543], [5.415, 8.884, 18.329], [3.197, 0.344, 17.057], [5.64, 5.494, 20.586], [3.11, 5.489, 20.78], [2.784, 0.238, 22.591], [7.692, 7.683, 14.982], [6.888, 1.988, 22.169], [0.499, 5.796, 18.426], [8.361, 5.489, 20.781], [6.889, 8.988, 22.169], [0.08, 2.545, 16.389], [1.335, 7.575, 17.882], [7.559, 8.181, 12.358], [8.033, 7.238, 22.593], [5.593, 3.742, 22.541], [5.637, 1.992, 20.583], [3.473, 3.709, 17.24], [1.639, 8.987, 22.17], [6.71, 10.395, 18.171], [9.96, 3.726, 18.754], [1.638, 5.488, 22.171], [4.225, 7.239, 21.07], [3.999, 8.982, 16.926], [2.349, 2.19, 18.003], [1.638, 1.988, 22.169], [0.343, 0.242, 22.542], [8.275, 9.847, 14.339], [9.476, 3.739, 21.069], [9.475, 7.241, 21.069], [0.342, 7.244, 22.545], [0.388, 1.993, 20.585], [7.458, 5.085, 17.775], [9.665, 0.364, 18.962], [0.54, 6.226, 14.822], [5.701, 5.612, 18.524], [3.111, 8.988, 20.781], [7.659, 2.305, 17.514], [8.732, 3.888, 16.874], [8.034, 0.238, 22.591], [1.302, 10.453, 17.668], [6.583, 6.043, 15.702], [4.792, 3.728, 18.919], [2.783, 7.236, 22.593], [3.11, 1.991, 20.78], [6.331, 7.325, 17.371], [8.36, 8.99, 20.781], [5.653, 1.765, 11.775], [2.784, 3.738, 22.594], [4.941, 5.076, 16.69], [9.474, 0.24, 21.068], [4.311, 0.223, 18.919], [5.932, 1.717, 18.41], [4.655, 1.911, 16.893], [4.224, 0.24, 21.068], [5.592, 0.243, 22.541], [0.39, 5.494, 20.586], [8.361, 1.99, 20.779], [5.592, 7.242, 22.544], [0.012, 8.968, 18.374], [0.389, 8.992, 20.585], [2.29, 5.046, 18.034], [2.486, 9.935, 12.788], [6.889, 5.488, 22.17], [5.639, 8.992, 20.586], [4.402, 7.154, 19.004], [10.145, 5.521, 16.628], [8.034, 3.738, 22.593], [0.451, 1.869, 18.399], [3.753, 4.949, 13.645], [9.006, 3.766, 13.517], [2.423, 6.569, 15.017], [9.095, 9.26, 16.897], [8.312, 0.389, 17.528], [3.567, 8.45, 14.084], [3.105, 0.16, 15.068], [8.876, 5.203, 9.521], [2.535, 3.66, 15.397], [5.919, 6.215, 11.621], [9.758, 7.747, 11.352], [3.046, 7.17, 17.358], [7.832, 4.538, 15.163], [1.444, 10.421, 11.17]]}, "structure_after_r2SCAN": {"cell_angstrom": [10.5, 10.5, 28.0], "elements": "O Si Si O O Si Si O O Si O O Si O O O O O Si O O O O O O O O O Si O O Si O O O Si Si O O O Si O O O Si O O Si O O Si Si Si O Si O O O O Si O O Si Si Si O Si Si O O O O O O Hf O Hf Hf O O O O Hf Hf O Hf O O O O O O Hf Hf O O Hf Hf O O Hf O O Hf Hf O O O O Hf Hf O O Hf O O Hf O O O O O Hf O O Hf O Hf O Hf O O O O Hf O O O Hf O O O O Hf Y Li O O Li Y O Li O O Li Li O Li", "tags": "01110100000101101000111101010101000000001111011110100011100101011101100111221122212122111222121122112212222111121121112212121211122222121122112111111111111111", "positions_angstrom": [[0.079, 10.281, 7.758], [8.938, 2.2, 10.949], [5.298, 5.038, 10.698], [0.906, 3.63, 9.876], [1.404, 2.57, 7.554], [6.828, 3.223, 9.167], [5.028, 10.358, 7.122], [2.867, 2.865, 5.444], [10.083, 4.404, 7.778], [9.795, 4.608, 6.166], [2.537, 8.238, 8.526], [8.362, 3.186, 9.766], [1.362, 2.436, 5.933], [6.261, 8.027, 9.918], [4.171, 1.569, 13.068], [9.0, 10.304, 5.599], [6.398, 4.731, 9.531], [5.268, 10.115, 8.701], [1.043, 3.939, 8.354], [8.203, 4.44, 5.815], [8.128, 9.571, 9.41], [8.528, 6.52, 10.471], [1.442, 1.546, 13.972], [0.398, 8.987, 10.114], [4.459, 1.349, 6.819], [10.442, 7.908, 14.83], [0.972, 0.906, 5.542], [5.709, 9.082, 13.837], [0.024, 10.211, 6.121], [1.954, 4.395, 11.997], [4.045, 9.175, 6.589], [2.803, 0.719, 13.418], [6.815, 3.069, 7.598], [0.403, 8.743, 5.599], [2.076, 5.134, 7.959], [9.358, 0.05, 8.81], [3.682, 5.298, 8.181], [0.218, 3.483, 5.406], [10.279, 6.094, 5.716], [7.656, 1.917, 5.479], [7.215, 8.72, 13.627], [1.326, 6.554, 10.232], [7.715, 2.045, 12.019], [1.995, 1.695, 11.466], [0.621, 7.326, 6.339], [5.295, 6.231, 14.225], [5.018, 3.884, 11.822], [6.483, 9.614, 9.727], [6.131, 10.404, 11.105], [2.228, 7.192, 6.129], [9.078, 8.61, 15.222], [4.264, 2.882, 6.29], [7.805, 0.562, 6.344], [8.265, 0.832, 7.889], [1.112, 2.799, 14.921], [5.816, 2.206, 9.841], [3.971, 5.348, 9.79], [6.435, 10.212, 6.34], [4.238, 3.925, 7.547], [1.721, 6.063, 11.725], [4.31, 6.599, 7.428], [3.125, 6.593, 12.339], [3.308, 7.849, 7.138], [1.202, 3.042, 11.36], [1.102, 7.868, 9.228], [9.685, 1.007, 10.119], [7.058, 3.302, 6.027], [7.178, 7.174, 10.958], [0.456, 6.403, 12.68], [5.545, 3.432, 5.411], [0.199, 7.421, 7.924], [10.096, 2.939, 11.845], [9.732, 7.025, 18.823], [0.257, 3.997, 14.255], [4.385, 3.519, 20.867], [0.503, 3.522, 22.341], [5.539, 8.671, 18.118], [3.317, 0.135, 16.887], [5.801, 5.274, 20.384], [3.271, 5.269, 20.579], [2.945, 0.018, 22.389], [7.807, 7.539, 14.791], [7.049, 1.768, 21.967], [0.65, 5.586, 18.248], [8.522, 5.269, 20.579], [7.05, 8.768, 21.967], [0.169, 2.346, 16.234], [1.47, 7.363, 17.688], [7.684, 8.151, 12.203], [8.194, 7.017, 22.391], [5.754, 3.522, 22.339], [5.798, 1.772, 20.382], [3.599, 3.485, 17.051], [1.8, 8.766, 21.969], [6.829, 10.181, 17.948], [10.082, 3.52, 18.582], [1.8, 5.268, 21.97], [4.387, 7.019, 20.868], [4.124, 8.774, 16.714], [2.47, 1.982, 17.818], [1.8, 1.768, 21.967], [0.504, 0.022, 22.34], [8.404, 9.729, 14.218], [9.637, 3.519, 20.867], [9.636, 7.02, 20.867], [0.503, 7.023, 22.343], [0.549, 1.773, 20.384], [7.59, 4.905, 17.612], [9.79, 0.152, 18.772], [0.627, 6.054, 14.697], [5.818, 5.388, 18.316], [3.272, 8.768, 20.579], [7.777, 2.111, 17.34], [8.838, 3.703, 16.701], [8.195, 0.018, 22.39], [1.431, 10.247, 17.501], [6.686, 5.887, 15.502], [4.923, 3.505, 18.722], [2.945, 7.016, 22.392], [3.271, 1.771, 20.578], [6.453, 7.117, 17.164], [8.522, 8.77, 20.579], [5.71, 1.713, 11.743], [2.946, 3.518, 22.393], [5.07, 4.838, 16.466], [9.636, 0.02, 20.866], [4.445, 0.002, 18.726], [6.059, 1.499, 18.204], [4.779, 1.695, 16.696], [4.385, 0.02, 20.866], [5.753, 0.023, 22.34], [0.551, 5.273, 20.385], [8.522, 1.77, 20.577], [5.753, 7.022, 22.342], [0.145, 8.753, 18.179], [0.55, 8.772, 20.383], [2.444, 4.836, 17.856], [2.617, 9.813, 12.619], [7.05, 5.268, 21.969], [5.8, 8.772, 20.384], [4.545, 6.94, 18.801], [10.255, 5.323, 16.477], [8.196, 3.518, 22.392], [0.574, 1.654, 18.213], [3.803, 4.822, 13.59], [9.033, 3.662, 13.409], [2.507, 6.367, 14.913], [9.202, 9.062, 16.742], [8.437, 0.198, 17.342], [3.694, 8.314, 13.92], [3.178, -0.012, 14.914], [8.933, 5.146, 9.41], [2.609, 3.449, 15.242], [6.014, 6.196, 11.562], [9.804, 7.676, 11.322], [3.168, 6.941, 17.101], [7.935, 4.365, 14.993], [1.505, 10.323, 11.08]]}, "run_times": ["melt and quench of 2 cells with the learned potential PET-MAD, 64 runs (158 atoms): 1,985 to 5,179 s each on 4 vCPUs (AMD EPYC, Intel Xeon).", "r²SCAN relaxation, 127 runs (158 atoms): 90 to 595 s each on 16 vCPUs (AMD EPYC, Intel Xeon).", "HSE06 single point, 4 runs (158 atoms): 403 to 1,016 s each on 16 vCPUs (AMD EPYC, Intel Xeon)."]}